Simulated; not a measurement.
{"formula": "HgC4N3H5Cl2", "space_group": "P2_1/m", "property": "infrared spectrum", "method": {"name": "r²SCAN+rVV10, from the harmonic vibrations at Γ and the Born charges, with the response to a field in r²SCAN", "program": "dft", "known_error": "In our tests of r²SCAN on 200 measured infrared and Raman lines of 41 crystals, half of the frequencies were within 1.6% and nine in ten within 7%, soft ones worst, but no intensity was compared with a measurement."}, "notes": ["By symmetry, the optical modes are 23Ag + 19Bg, seen in Raman spectra alone; and 21Au + 24Bu, seen in infrared spectra alone.", "Only a few kinds of bond are examined in naming a mode's motion, so it may also stretch others.", "The lines are at their harmonic, transverse frequencies. Stability away from Γ wasn't calculated. Intensities are areas, averaged over directions and for a mole of the formula as it's written. A relative one has the largest as 100, and is null where symmetry forbids the line. Brackets give the direction of the field that is absorbed. Only the main shares of the kinetic energy are given.", "Harmonic stretches of bonds to H lie several per cent above the real ones.", "The values leave out spin–orbit coupling.", "The remaining notes are on the crystal's structure and ground state.", "The gap in r²SCAN+rVV10 is typically 20 to 30% too narrow, by our tests."], "caution": "Some of these results are doubtful; see the notes after them.", "structure": {"cell": {"a": 3.756, "b": 13.801, "c": 7.025, "beta": 96.64}, "sites": [["Hg", "2a", 0, 0, 0], ["C", "2e", 0.0674, 0.25, 0.083], ["C", "2e", 0.8635, 0.25, 0.4391], ["C", "4f", 0.0861, 0.6646, 0.6581], ["N", "2e", 0.1791, 0.25, 0.9094], ["N", "4f", 0.012, 0.1636, 0.1656], ["H", "2e", 0.7842, 0.25, 0.582], ["H", "4f", 0.128, 0.5946, 0.5943], ["H", "4f", 0.2663, 0.1872, 0.8559], ["Cl", "4f", 0.4781, 0.555, 0.2532]], "relaxed_in": "r²SCAN+rVV10", "starting_structure": "a measured one from the Crystallography Open Database"}, "values": {"infrared_active_lines": 45, "strongest_line_cm-1": 3519, "its_intensity_km_per_mol": 1239, "total_intensity_km_per_mol": 4831, "highest_polar_longitudinal_frequency_cm-1": 3533, "lines": [{"frequency_cm-1": 18, "symmetry": "Au (∥ b)", "relative_intensity": 0, "raman_active": false, "kinetic_energy": "Hg 73%, Cl 22%"}, {"frequency_cm-1": 38, "symmetry": "Au (∥ b)", "relative_intensity": 0, "raman_active": false, "kinetic_energy": "Hg 86%"}, {"frequency_cm-1": 55, "symmetry": "Bu (⊥ b)", "relative_intensity": 2, "raman_active": false, "kinetic_energy": "Hg 45%, C 23%"}, {"frequency_cm-1": 58, "symmetry": "Ag", "relative_intensity": null, "raman_active": true, "kinetic_energy": "C 47%, N 34%", "motion": "shifts C₄H₅N₃ groups"}, {"frequency_cm-1": 63, "symmetry": "Bu (⊥ b)", "relative_intensity": 0, "raman_active": false, "kinetic_energy": "Hg 73%"}, {"frequency_cm-1": 71, "symmetry": "Ag", "relative_intensity": null, "raman_active": true, "kinetic_energy": "N 39%, C 36%, Cl 21%", "motion": "shifts C₄H₅N₃ groups"}, {"frequency_cm-1": 72, "symmetry": "Au (∥ b)", "relative_intensity": 6, "raman_active": false, "kinetic_energy": "Hg 42%, Cl 37%"}, {"frequency_cm-1": 73, "symmetry": "Bg", "relative_intensity": null, "raman_active": true, "kinetic_energy": "Cl 76%, C 16%", "motion": "stretches Hg–Cl"}, {"frequency_cm-1": 81, "symmetry": "Ag", "relative_intensity": null, "raman_active": true, "kinetic_energy": "Cl 74%, C 18%", "motion": "stretches Hg–Cl"}, {"frequency_cm-1": 87, "symmetry": "Au (∥ b)", "relative_intensity": 0, "raman_active": false, "kinetic_energy": "Cl 77%", "motion": "stretches Hg–Cl"}, {"frequency_cm-1": 90, "symmetry": "Bg", "relative_intensity": null, "raman_active": true, "kinetic_energy": "C 41%, Cl 37%, N 16%"}, {"frequency_cm-1": 100, "symmetry": "Bu (⊥ b)", "relative_intensity": 0, "raman_active": false, "kinetic_energy": "N 50%, C 21%, Hg 16%"}, {"frequency_cm-1": 102, "symmetry": "Bu (⊥ b)", "relative_intensity": 2, "raman_active": false, "kinetic_energy": "C 35%, Cl 24%, Hg 21%"}, {"frequency_cm-1": 105, "symmetry": "Au (∥ b)", "relative_intensity": 0, "raman_active": false, "kinetic_energy": "C 45%, N 28%", "motion": "turns C₄H₅N₃ groups"}, {"frequency_cm-1": 110, "symmetry": "Bu (⊥ b)", "relative_intensity": 5, "raman_active": false, "kinetic_energy": "Cl 62%", "motion": "stretches Hg–Cl"}, {"frequency_cm-1": 114, "symmetry": "Bg", "relative_intensity": null, "raman_active": true, "kinetic_energy": "Cl 58%, N 26%"}, {"frequency_cm-1": 115, "symmetry": "Ag", "relative_intensity": null, "raman_active": true, "kinetic_energy": "N 47%, C 31%", "motion": "turns C₄H₅N₃ groups"}, {"frequency_cm-1": 122, "symmetry": "Bg", "relative_intensity": null, "raman_active": true, "kinetic_energy": "C 33%, N 30%, Cl 27%", "motion": "turns C₄H₅N₃ groups"}, {"frequency_cm-1": 142, "symmetry": "Ag", "relative_intensity": null, "raman_active": true, "kinetic_energy": "Cl 81%"}, {"frequency_cm-1": 160, "symmetry": "Bu (⊥ b)", "relative_intensity": 2, "raman_active": false, "kinetic_energy": "Cl 73%"}, {"frequency_cm-1": 171, "symmetry": "Au (∥ b)", "relative_intensity": 0, "raman_active": false, "kinetic_energy": "C 42%, Cl 24%, N 21%"}, {"frequency_cm-1": 188, "symmetry": "Bg", "relative_intensity": null, "raman_active": true, "kinetic_energy": "N 42%, C 31%, Cl 17%", "motion": "turns C₄H₅N₃ groups"}, {"frequency_cm-1": 202, "symmetry": "Au (∥ b)", "relative_intensity": 0, "raman_active": false, "kinetic_energy": "N 45%, Cl 25%, C 19%"}, {"frequency_cm-1": 202, "symmetry": "Ag", "relative_intensity": null, "raman_active": true, "kinetic_energy": "Cl 47%, N 31%, C 18%"}, {"frequency_cm-1": 207, "symmetry": "Bu (⊥ b)", "relative_intensity": 3, "raman_active": false, "kinetic_energy": "N 56%, C 29%", "motion": "bends C₄H₅N₃ groups"}, {"frequency_cm-1": 218, "symmetry": "Ag", "relative_intensity": null, "raman_active": true, "kinetic_energy": "Cl 50%, N 29%, C 15%"}, {"frequency_cm-1": 219, "symmetry": "Bg", "relative_intensity": null, "raman_active": true, "kinetic_energy": "Cl 84%", "motion": "stretches Hg–Cl"}, {"frequency_cm-1": 247, "symmetry": "Au (∥ b)", "relative_intensity": 1, "raman_active": false, "kinetic_energy": "Cl 77%, Hg 20%", "motion": "stretches Hg–Cl"}, {"frequency_cm-1": 250, "symmetry": "Bu (⊥ b)", "relative_intensity": 5, "raman_active": false, "kinetic_energy": "Cl 74%, Hg 20%", "motion": "stretches Hg–Cl"}, {"frequency_cm-1": 413, "symmetry": "Au (∥ b)", "relative_intensity": 0, "raman_active": false, "kinetic_energy": "N 55%, C 28%, H 16%", "motion": "bends C₄H₅N₃ groups"}, {"frequency_cm-1": 414, "symmetry": "Bg", "relative_intensity": null, "raman_active": true, "kinetic_energy": "N 55%, C 28%, H 16%", "motion": "bends C₄H₅N₃ groups"}, {"frequency_cm-1": 472, "symmetry": "Au (∥ b)", "relative_intensity": 7, "raman_active": false, "kinetic_energy": "N 52%, H 29%, C 18%", "motion": "bends C₄H₅N₃ groups"}, {"frequency_cm-1": 479, "symmetry": "Bg", "relative_intensity": null, "raman_active": true, "kinetic_energy": "N 52%, H 29%, C 18%", "motion": "bends C₄H₅N₃ groups"}, {"frequency_cm-1": 518, "symmetry": "Bu (⊥ b)", "relative_intensity": 6, "raman_active": false, "kinetic_energy": "C 44%, H 39%, N 18%", "motion": "bends C₄H₅N₃ groups"}, {"frequency_cm-1": 518, "symmetry": "Ag", "relative_intensity": null, "raman_active": true, "kinetic_energy": "C 42%, H 40%, N 18%", "motion": "bends C₄H₅N₃ groups"}, {"frequency_cm-1": 534, "symmetry": "Ag", "relative_intensity": null, "raman_active": true, "kinetic_energy": "H 74%, C 21%", "motion": "bends C₄H₅N₃ groups"}, {"frequency_cm-1": 534, "symmetry": "Bu (⊥ b)", "relative_intensity": 29, "raman_active": false, "kinetic_energy": "H 75%, C 20%", "motion": "bends C₄H₅N₃ groups"}, {"frequency_cm-1": 610, "symmetry": "Ag", "relative_intensity": null, "raman_active": true, "kinetic_energy": "C 48%, N 39%", "motion": "bends C₄H₅N₃ groups"}, {"frequency_cm-1": 611, "symmetry": "Bu (⊥ b)", "relative_intensity": 1, "raman_active": false, "kinetic_energy": "C 48%, N 39%", "motion": "bends C₄H₅N₃ groups"}, {"frequency_cm-1": 612, "symmetry": "Au (∥ b)", "relative_intensity": 0, "raman_active": false, "kinetic_energy": "H 98%", "motion": "bends C₄H₅N₃ groups"}, {"frequency_cm-1": 612, "symmetry": "Bg", "relative_intensity": null, "raman_active": true, "kinetic_energy": "H 98%", "motion": "bends C₄H₅N₃ groups"}, {"frequency_cm-1": 665, "symmetry": "Au (∥ b)", "relative_intensity": 2, "raman_active": false, "kinetic_energy": "C 50%, N 44%", "motion": "bends C₄H₅N₃ groups"}, {"frequency_cm-1": 667, "symmetry": "Bg", "relative_intensity": null, "raman_active": true, "kinetic_energy": "C 50%, N 44%", "motion": "bends C₄H₅N₃ groups"}, {"frequency_cm-1": 798, "symmetry": "Bu (⊥ b)", "relative_intensity": 4, "raman_active": false, "kinetic_energy": "C 69%, N 28%", "motion": "bends C₄H₅N₃ groups"}, {"frequency_cm-1": 798, "symmetry": "Ag", "relative_intensity": null, "raman_active": true, "kinetic_energy": "C 69%, N 29%", "motion": "bends C₄H₅N₃ groups"}, {"frequency_cm-1": 820, "symmetry": "Bu (⊥ b)", "relative_intensity": 3, "raman_active": false, "kinetic_energy": "H 81%, C 16%", "motion": "bends C₄H₅N₃ groups"}, {"frequency_cm-1": 820, "symmetry": "Ag", "relative_intensity": null, "raman_active": true, "kinetic_energy": "H 82%, C 16%", "motion": "bends C₄H₅N₃ groups"}, {"frequency_cm-1": 887, "symmetry": "Ag", "relative_intensity": null, "raman_active": true, "kinetic_energy": "N 51%, C 38%", "motion": "stretches C–N symmetrically"}, {"frequency_cm-1": 889, "symmetry": "Bu (⊥ b)", "relative_intensity": 0, "raman_active": false, "kinetic_energy": "N 51%, C 39%", "motion": "stretches C–N symmetrically"}, {"frequency_cm-1": 1002, "symmetry": "Bu (⊥ b)", "relative_intensity": 0, "raman_active": false, "kinetic_energy": "H 68%, C 32%", "motion": "bends C₄H₅N₃ groups"}, {"frequency_cm-1": 1002, "symmetry": "Ag", "relative_intensity": null, "raman_active": true, "kinetic_energy": "H 67%, C 32%", "motion": "bends C₄H₅N₃ groups"}, {"frequency_cm-1": 1008, "symmetry": "Au (∥ b)", "relative_intensity": 0, "raman_active": false, "kinetic_energy": "H 71%, C 28%", "motion": "bends C₄H₅N₃ groups"}, {"frequency_cm-1": 1009, "symmetry": "Bg", "relative_intensity": null, "raman_active": true, "kinetic_energy": "H 71%, C 28%", "motion": "bends C₄H₅N₃ groups"}, {"frequency_cm-1": 1016, "symmetry": "Bu (⊥ b)", "relative_intensity": 0, "raman_active": false, "kinetic_energy": "N 60%, C 36%", "motion": "bends C₄H₅N₃ groups"}, {"frequency_cm-1": 1017, "symmetry": "Ag", "relative_intensity": null, "raman_active": true, "kinetic_energy": "N 59%, C 36%", "motion": "bends C₄H₅N₃ groups"}, {"frequency_cm-1": 1053, "symmetry": "Au (∥ b)", "relative_intensity": 5, "raman_active": false, "kinetic_energy": "H 58%, N 22%, C 20%", "motion": "bends C₄H₅N₃ groups"}, {"frequency_cm-1": 1057, "symmetry": "Bg", "relative_intensity": null, "raman_active": true, "kinetic_energy": "H 58%, N 22%, C 20%", "motion": "bends C₄H₅N₃ groups"}, {"frequency_cm-1": 1108, "symmetry": "Ag", "relative_intensity": null, "raman_active": true, "kinetic_energy": "C 54%, H 37%", "motion": "stretches C–C symmetrically"}, {"frequency_cm-1": 1110, "symmetry": "Bu (⊥ b)", "relative_intensity": 0, "raman_active": false, "kinetic_energy": "C 54%, H 37%"}, {"frequency_cm-1": 1137, "symmetry": "Bg", "relative_intensity": null, "raman_active": true, "kinetic_energy": "H 81%", "motion": "bends C₄H₅N₃ groups"}, {"frequency_cm-1": 1137, "symmetry": "Au (∥ b)", "relative_intensity": 0, "raman_active": false, "kinetic_energy": "H 81%", "motion": "bends C₄H₅N₃ groups"}, {"frequency_cm-1": 1289, "symmetry": "Au (∥ b)", "relative_intensity": 4, "raman_active": false, "kinetic_energy": "C 47%, N 44%", "motion": "stretches C–N antisymmetrically"}, {"frequency_cm-1": 1290, "symmetry": "Bg", "relative_intensity": null, "raman_active": true, "kinetic_energy": "C 46%, N 44%", "motion": "stretches C–N antisymmetrically"}, {"frequency_cm-1": 1325, "symmetry": "Bg", "relative_intensity": null, "raman_active": true, "kinetic_energy": "H 65%, C 27%", "motion": "bends C₄H₅N₃ groups"}, {"frequency_cm-1": 1329, "symmetry": "Au (∥ b)", "relative_intensity": 0, "raman_active": false, "kinetic_energy": "H 65%, C 27%", "motion": "bends C₄H₅N₃ groups"}, {"frequency_cm-1": 1384, "symmetry": "Ag", "relative_intensity": null, "raman_active": true, "kinetic_energy": "H 47%, N 36%, C 17%"}, {"frequency_cm-1": 1385, "symmetry": "Bu (⊥ b)", "relative_intensity": 17, "raman_active": false, "kinetic_energy": "H 48%, N 36%, C 17%"}, {"frequency_cm-1": 1468, "symmetry": "Bg", "relative_intensity": null, "raman_active": true, "kinetic_energy": "C 47%, H 42%"}, {"frequency_cm-1": 1468, "symmetry": "Au (∥ b)", "relative_intensity": 0, "raman_active": false, "kinetic_energy": "C 47%, H 42%"}, {"frequency_cm-1": 1512, "symmetry": "Ag", "relative_intensity": null, "raman_active": true, "kinetic_energy": "C 61%, H 28%", "motion": "stretches C–N antisymmetrically"}, {"frequency_cm-1": 1513, "symmetry": "Bu (⊥ b)", "relative_intensity": 27, "raman_active": false, "kinetic_energy": "C 61%, H 28%", "motion": "stretches C–N antisymmetrically"}, {"frequency_cm-1": 1585, "symmetry": "Au (∥ b)", "relative_intensity": 30, "raman_active": false, "kinetic_energy": "C 79%"}, {"frequency_cm-1": 1594, "symmetry": "Bg", "relative_intensity": null, "raman_active": true, "kinetic_energy": "C 79%"}, {"frequency_cm-1": 1617, "symmetry": "Ag", "relative_intensity": null, "raman_active": true, "kinetic_energy": "C 61%, N 20%, H 19%", "motion": "stretches C–N"}, {"frequency_cm-1": 1619, "symmetry": "Bu (⊥ b)", "relative_intensity": 14, "raman_active": false, "kinetic_energy": "C 59%, H 21%, N 20%", "motion": "stretches C–N"}, {"frequency_cm-1": 1660, "symmetry": "Ag", "relative_intensity": null, "raman_active": true, "kinetic_energy": "H 65%, N 21%", "motion": "bends C₄H₅N₃ groups"}, {"frequency_cm-1": 1661, "symmetry": "Bu (⊥ b)", "relative_intensity": 41, "raman_active": false, "kinetic_energy": "H 63%, N 22%, C 15%", "motion": "bends C₄H₅N₃ groups"}, {"frequency_cm-1": 3169, "symmetry": "Ag", "relative_intensity": null, "raman_active": true, "kinetic_energy": "H 92%", "motion": "stretches C–H"}, {"frequency_cm-1": 3170, "symmetry": "Bu (⊥ b)", "relative_intensity": 0, "raman_active": false, "kinetic_energy": "H 92%", "motion": "stretches C–H"}, {"frequency_cm-1": 3171, "symmetry": "Bg", "relative_intensity": null, "raman_active": true, "kinetic_energy": "H 92%", "motion": "stretches C–H"}, {"frequency_cm-1": 3171, "symmetry": "Au (∥ b)", "relative_intensity": 0, "raman_active": false, "kinetic_energy": "H 92%", "motion": "stretches C–H"}, {"frequency_cm-1": 3217, "symmetry": "Ag", "relative_intensity": null, "raman_active": true, "kinetic_energy": "H 91%", "motion": "stretches C–H"}, {"frequency_cm-1": 3217, "symmetry": "Bu (⊥ b)", "relative_intensity": 1, "raman_active": false, "kinetic_energy": "H 91%", "motion": "stretches C–H"}, {"frequency_cm-1": 3410, "symmetry": "Ag", "relative_intensity": null, "raman_active": true, "kinetic_energy": "H 96%", "motion": "stretches N–H symmetrically"}, {"frequency_cm-1": 3414, "symmetry": "Bu (⊥ b)", "relative_intensity": 66, "raman_active": false, "kinetic_energy": "H 96%", "motion": "stretches N–H symmetrically"}, {"frequency_cm-1": 3519, "symmetry": "Au (∥ b)", "relative_intensity": 100, "raman_active": false, "kinetic_energy": "H 90%", "motion": "stretches N–H antisymmetrically"}, {"frequency_cm-1": 3528, "symmetry": "Bg", "relative_intensity": null, "raman_active": true, "kinetic_energy": "H 90%", "motion": "stretches N–H antisymmetrically"}]}, "ground_state": {"method": "r²SCAN+rVV10", "program": "dft", "energy_above_hull_meV_per_atom": 184, "magnetic_order": "none"}, "notes_on_the_results": {"notes": ["The Born charges, as means over directions and each element's atoms, are 2.44 for Hg, 0.42 for C, −1.10 for N, 0.30 for H and −1.18 for Cl. A line's dipole needn't follow from the mean Born charges, since their principal values run from 1.74 to 2.89 for Hg, from −1.22 to 2.36 for C, from −2.11 to −0.45 for N, from 0.08 to 0.99 for H and from −1.51 to −0.92 for Cl.", "The lowest vibration at Γ, at 18 cm⁻¹, is too near zero to tell whether the crystal would distort."]}, "run_times": {"this_property": ["r²SCAN+rVV10 finite-difference Γ-point phonons with their ground state (30 atoms, 40 k-points): 7.3 min on 16 vCPUs (Intel Xeon).", "r²SCAN DFPT permittivity and Born charges with their ground state (30 atoms, 40 k-points, further k-points of its own for the field's response): 23 s on 16 vCPUs (AMD EPYC).", "Together these used 2.0 vCPU-hours."]}}